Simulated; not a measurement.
{"formula": "LiPuO4", "space_group": "P2_1/c", "property": "magnetic ground state among collinear orders", "method": {"name": "r²SCAN+U (U = 1 eV on Pu)", "program": "dft", "known_error": "Our tests don't give its error for the magnetic order of a compound of Np or Pu, and it can choose the wrong order, or give one to a crystal that really has none."}, "notes": ["The moments are spins alone, and a site's is that within a sphere whose radius is about 0.4 of its atom's shortest bond.", "A label such as O1 counts that element's sites, in the structure's order.", "The values with spin–orbit coupling rest on a further run, with no atom moved and the spins started along c. All the others leave it out. A small change in an actinide's spin doesn't show that the coupling matters little.", "The moments on plutonium are the spins alone, without the orbital moment, which opposes the spin and is usually as large or larger. The real moments on plutonium, and their order, may be quite different, or they may vanish.", "With spin–orbit coupling a gap in r²SCAN+U is usually too narrow, so it needn't be nearer the real one than the gap without."], "caution": "Some of these results are doubtful; see the notes after them.", "values": {"magnetic_order": "antiferromagnetic", "kind_of_order_is_decided_in_this_method": true, "net_moment_μB_per_formula_unit": 0.0, "site_moments_μB": {"Pu": [1.0, -1.0], "O1": [0.05, -0.05], "O2": [0.06, -0.06]}, "with_spin_orbit": {"sizes_of_spin_moments_μB": {"Pu": 0.93}}, "without_it_on_the_same_k_points": {"sizes_of_spin_moments_μB": {"Pu": 1.0}}, "list_of_orders": [{"order": "spins opposed in all of the Pu–Pu pairs at 3.93 Å, none at 5.69 Å and all at 5.73 Å", "energy_meV_per_magnetic_atom": -5.1}, {"order": "the ground state's order (spins opposed in all of the Pu–Pu pairs at 3.93 Å, all at 5.69 Å and none at 5.73 Å)", "energy_meV_per_magnetic_atom": -5.1}, {"order": "spins opposed in half of the Pu–Pu pairs at 3.93 Å, half at 5.69 Å and none at 5.73 Å", "energy_meV_per_magnetic_atom": -2.8}, {"order": "spins opposed in half of the Pu–Pu pairs at 3.93 Å, half at 5.69 Å and all at 5.73 Å", "energy_meV_per_magnetic_atom": -2.7}, {"order": "parallel spins", "energy_meV_per_magnetic_atom": 0}]}, "structure": {"cell": {"a": 5.734, "b": 5.122, "c": 5.968, "beta": 117.78}, "sites": [["Li", "2a", 0, 0, 0], ["Pu", "2d", 0.5, 0, 0.5], ["O", "4e", 0.191, 0.1733, 0.3811], ["O", "4e", 0.3456, 0.6864, 0.6794]], "relaxed_in": "r²SCAN+U (U = 1 eV on Pu)", "starting_structure": "a calculated one from the Alexandria database"}, "ground_state": {"method": "r²SCAN+U", "program": "dft", "energy_above_hull_meV_per_atom": 81}, "notes_on_the_results": {"notes": ["By their coarse meshes of k-points, the list's energies can be several meV off.", "Spins are opposed in all of the Pu–Pu pairs at 3.93 Å and in none at 5.12 Å. The spins form alternating (001) layers, 2.6 Å apart.", "This is the lowest state found from 11 collinear starts. The list's distances and energies, per Pu, are from rougher runs with fewer k-points, on the structure relaxed from parallel spins. With the full k-points, and relaxed only where that promised a gain, this state lies 5.1 meV per Pu below parallel spins. Relaxing this order promised next to no gain, so its structure is the one to which the parallel start relaxed. The order that is lowest in the list has no final run to set against this one, so the pattern of the opposed spins is in doubt. The list leaves out further states, from −0.2 up.", "The electrons with a U may settle in several states, and this is the lowest that a search found in this cell."]}}